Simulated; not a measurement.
{"formula": "KGaAl2Br8", "space_group": "R-3", "property": "Bader charges", "method": {"name": "r²SCAN+rVV10, with Bader's analysis of the density", "program": "our DFT code", "known_error": "In our tests on over 100 crystals, our DFT code's and VASP's mean charges of an element differed by 0.01 e in the median, and by about 0.3 e at most, in perchlorates, where our DFT code's match a calculation with all the electrons."}, "notes": ["A Bader charge is not an oxidation state: in a salt it's usually smaller, and in an alloy it also counts how the atoms share the space.", "Our own script averages the atoms' charges, and gives any maximum of the density on a bond between two like atoms of a non-metal or metalloid to those atoms.", "The remaining notes are on the crystal's structure and ground state.", "The gap of a halide in r²SCAN+rVV10 is typically 25 to 35% too narrow, by our tests."], "structure": {"cell": {"a": 6.852, "c": 28.527}, "sites": [["K", "3a", 0, 0, 0], ["Ga", "3b", 0, 0, 0.5], ["Al", "6c", 0, 0, 0.2557], ["Br", "6c", 0, 0, 0.3362], ["Br", "18f", -0.0058, 0.3716, 0.4373]], "relaxed_in": "r²SCAN+rVV10", "starting_structure": "a calculated one from the Alexandria database"}, "values": {"mean_charges_e": {"K": 0.9, "Ga": 0.72, "Al": 2.36, "Br": -0.79}, "mean_basin_volumes_Å3": {"K": 25.2, "Ga": 24.9, "Al": 5.3, "Br": 40.7}}, "ground_state": {"method": "r²SCAN+rVV10", "program": "our DFT code", "energy_above_hull_meV_per_atom": 23, "magnetic_order": "none"}, "run_times": {"this_property": ["Our DFT code, r²SCAN+rVV10 single point with Bader charges (12 atoms, 108 k-points): 43 s on 4 vCPUs (Intel Xeon)."]}}